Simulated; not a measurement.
{"formula": "LuPtBi", "space_group": "F-43m", "property": "relaxed structure and ground state", "method": {"name": "SCAN", "program": "VASP 6.6.1", "in_general": "The crystal is relaxed with density functional theory in VASP, a plane-wave PAW code, using SCAN, a meta-GGA functional, with spin. DFT starts from a learned potential's guess (PET-MAD or PET-OMat) where that lies near the starting structure, and from the starting structure too where the guess goes far. A few collinear magnetic orders are tried wherever a moment survives, and the relaxation keeps the starting symmetry unless such an order lowers it. All this is at 0 K, for perfectly ordered crystals, without zero-point energy, spin–orbit coupling, a Hubbard U or long-range dispersion forces. VASP gives the energies, forces and stresses, and our own optimiser moves the atoms and the cell, with the stress corrected for the finite cutoff."}, "values": {"volume_Å3_per_atom": 23.6, "density_g_per_cm3": 13.58, "formation_energy_eV_per_atom": -1.196, "band_gap_eV": 0.0, "magnetic_order": "none"}, "structure": {"cell": {"a": 6.567}, "sites": [["Lu", "4a", 0, 0, 0], ["Pt", "4c", 0.25, 0.25, 0.25], ["Bi", "4b", 0.5, 0.5, 0.5]], "relaxed_in": "SCAN", "starting_structure": "a calculated one from the Materials Project", "before_relaxation": {"space_group": "F-43m", "cell": {"a": 6.612}, "sites": [["Lu", "4a", 0, 0, 0], ["Pt", "4c", 0.25, 0.25, 0.25], ["Bi", "4b", 0.5, 0.5, 0.5]]}}, "notes_on_the_results": {"notes": ["Relaxed LuPtBi: space group F-43m, 3 atoms in the primitive cell, 23.60 Å³ per atom, 13.58 g/cm³", "Neighbours: Lu has 4 Pt at 2.84 Å and 6 Bi at 3.28 Å. Pt has 4 Lu at 2.84 Å and 4 Bi at 2.84 Å. Bi has 4 Pt at 2.84 Å and 6 Lu at 3.28 Å.", "Formation energy: −1.196 eV per atom, from hcp Lu (space group P6_3/mmc, ferromagnetic in SCAN, unlike the real metal), fcc Pt (space group Fm-3m, ferromagnetic in SCAN, unlike the real metal) and rhombohedral Bi (space group R-3m).", "Magnetism: no moments. No lower state came from starting with parallel spins.", "Band gap (SCAN): none, as the valence and conduction bands overlap, by at least 0.08 eV. The density of states at the Fermi level, averaged over about 0.1 eV, is 0.04 per eV per atom."]}, "run_times": {"this_calculation": ["VASP, SCAN single point, 3 runs (3 atoms, light settings): from 61 s (7×7×7 k-mesh) to 2.1 min (7×7×7 k-mesh, spin-polarised) on 4 vCPUs (AMD EPYC), summing to 4.7 min.", "The learned potential PET-OMat, finite-difference Hessian to precondition DFT's relaxation, 2 runs (3 atoms): 9 to 10 s each on 4 vCPUs (AMD EPYC).", "VASP, SCAN relaxation (3 atoms, 7×7×7 k-mesh, 2 steps): 3.2 min on 4 vCPUs (AMD EPYC).", "VASP, SCAN relaxation (3 atoms, 12×12×12 k-mesh, 3 steps): 4.8 min on 16 vCPUs (AMD EPYC).", "VASP, SCAN single point with band energies (3 atoms, 9×9×9 k-mesh, bands at 271 k-points): 8.2 min on 4 vCPUs (AMD EPYC).", "Together these used 2.4 vCPU-hours."]}}